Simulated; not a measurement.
{"formula": "CrVO4", "space_group": "P2/c", "property": "orbital make-up of the electronic states", "method": {"name": "r²SCAN+U (U = 1 eV on Cr and 1 eV on V), with Löwdin's projections of the states", "program": "our DFT code", "known_error": "In our tests on eleven compounds of Cr to Ni, VASP's U, which acts on other orbitals than our DFT code's, gave the d states 1 to 9 points more of the valence edge, in one made the lowest empty state another band's, and moved the d states' centre up by up to 0.4 eV and the anion's p down by up to 0.6 in the five where those were compared, while another choice of orbitals often changes a share by 10 to 60% of itself."}, "notes": ["Our DFT code projects the states on free atoms' orbitals, made orthogonal by Löwdin's method, and our own script averages over energy, so counts and shares are approximate.", "A shell's centre is the mean energy of the middle 80% of its filled states, over all its element's atoms, and its marks are the means around their 10% and 90% points. Its count includes its share of the bonds, so a formally empty shell has one too.", "What a shell has below the lowest energy that is counted, as in the 2s bands of N, O and F, is left out, so its count can be short.", "Energies are from the valence-band top, and states are counted down to −12 eV. A shell may have gaps between its marks, so its centre is a mean and needn't be a level. Weight in a distant band can pull a mark far out, and the centre too.", "The U lowers the filled states of the shell that it acts on and raises the empty ones, so these figures depend on its size.", "The shares of the highest filled and the lowest empty state are means over any states that are degenerate with them. Those within 0.3 eV can differ, since a flatter band nearby can outweigh that state.", "The rest of the states lies in shells that aren't named, such as most elements' outer s, or in no orbital, as between the atoms. Most metals' empty p shells aren't projected on, so their neighbours' counts and shares take in part of that weight.", "The remaining notes are on the crystal's structure and ground state.", "In our tests on oxides, the gap in r²SCAN with a U missed measured ones by 0.5 eV on average, and was about as often too wide as too narrow.", "r²SCAN+U can choose the wrong magnetic order, or give one to a crystal that really has none."], "structure": {"cell": {"a": 4.419, "b": 5.454, "c": 4.787, "beta": 89.85}, "sites": [["Cr", "2e", 0, 0.154, 0.25], ["V", "2f", 0.5, 0.6702, 0.25], ["O", "4g", 0.2406, 0.1235, 0.593], ["O", "4g", 0.277, 0.3857, 0.0703]], "relaxed_in": "r²SCAN+U (U = 1 eV on Cr and 1 eV on V)", "starting_structure": "a calculated one from the Alexandria database"}, "values": {"filled_shells": {"Cr 3d": {"electrons_per_atom": 4.0, "centre_eV": -2.42, "lower_mark_eV": -5.6, "upper_mark_eV": -0.3}, "V 3d": {"electrons_per_atom": 2.8, "centre_eV": -4.32, "lower_mark_eV": -6.0, "upper_mark_eV": -1.4}, "O 2p": {"electrons_per_atom": 4.9, "centre_eV": -3.55, "lower_mark_eV": -5.8, "upper_mark_eV": -1.2}}, "shares_within_0.3_eV_of_the_valence_band_top_percent": {"O 2p": 48, "Cr 3d": 44, "V 3d": 6, "the rest": 2}, "shares_within_0.3_eV_of_the_conduction_band_bottom_percent": {"V 3d": 74, "Cr 3d": 13, "O 2p": 11, "the rest": 3}, "shares_of_the_highest_filled_state_percent": {"O 2p": 49, "Cr 3d": 44, "V 3d": 5, "the rest": 2}, "shares_of_the_lowest_empty_state_percent": {"V 3d": 76, "Cr 3d": 17, "O 2p": 6, "the rest": 1}}, "ground_state": {"method": "r²SCAN+U", "program": "our DFT code", "energy_above_hull_meV_per_atom": 46, "magnetic_order": "antiferromagnetic"}, "notes_on_the_results": {"notes": ["The remaining notes are on the crystal's structure and ground state.", "The crystal lies 46 meV per atom above another structure of this formula, a measured one (COD 1537316) in space group Cmcm."]}, "run_times": {"this_property": ["Our DFT code, r²SCAN+U single point with density of states (24 atoms, 96 k-points, 768-point k-mesh for the density of states, spin-polarised): 83 s on 16 vCPUs (Intel Xeon)."]}}